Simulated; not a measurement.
{"formula": "KInS2", "space_group": "C2/c", "property": "relaxed structure and ground state", "method": {"name": "MS2", "program": "VASP 6.6.1", "in_general": "The crystal is relaxed with density functional theory in VASP, a plane-wave PAW code, using MS2, a meta-GGA functional, with spin. DFT starts from a learned potential's guess (PET-MAD or PET-OMat) where that lies near the starting structure, and from the starting structure too where the guess goes far. A few collinear magnetic orders are tried wherever a moment survives, and the relaxation keeps the starting symmetry unless such an order lowers it. All this is at 0 K, for perfectly ordered crystals, without zero-point energy, spin–orbit coupling, a Hubbard U or long-range dispersion forces. VASP gives the energies, forces and stresses, and our own optimiser moves the atoms and the cell, with the stress corrected for the finite cutoff. In our tests, runs on one structure settled in states up to 0.17 eV per atom apart, and volumes were up to 8% too small."}, "values": {"volume_Å3_per_atom": 28.34, "density_g_per_cm3": 3.19, "formation_energy_eV_per_atom": -1.051, "band_gap_eV": 2.65, "least_direct_gap_eV": 2.65, "magnetic_order": "none"}, "structure": {"cell": {"a": 11.071, "b": 11.071, "c": 15.058, "beta": 100.62}, "sites": [["K", "8f", 0.0343, 0.1877, 0.3833], ["K", "8f", 0.2172, 0.4383, 0.1188], ["In", "8f", 0.1004, 0.1886, 0.6552], ["In", "8f", 0.1476, 0.4366, 0.845], ["S", "4e", 0, 0.428, 0.25], ["S", "4e", 0, 0.9469, 0.25], ["S", "8f", 0.0488, 0.3129, 0.947], ["S", "8f", 0.2018, 0.0632, 0.5548], ["S", "8f", 0.2404, 0.1877, 0.2495]], "relaxed_in": "MS2", "starting_structure": "a measured one from the Crystallography Open Database", "before_relaxation": {"space_group": "C2/c", "cell": {"a": 11.003, "b": 10.995, "c": 15.021, "beta": 100.6}, "sites": [["K", "8f", 0.0342, 0.1874, 0.384], ["K", "8f", 0.2168, 0.4382, 0.1165], ["In", "8f", 0.1004, 0.1885, 0.6552], ["In", "8f", 0.1478, 0.4361, 0.8448], ["S", "4e", 0, 0.4284, 0.25], ["S", "4e", 0, 0.9487, 0.25], ["S", "8f", 0.0485, 0.3129, 0.9464], ["S", "8f", 0.2017, 0.0643, 0.5557], ["S", "8f", 0.2403, 0.1879, 0.2494]]}}, "measured": ["Measured at an unlisted temperature: a = 11.003 Å, b = 10.995 Å, c = 15.021 Å and β = 100.60° (Eisenmann and Hofmann, Zeitschrift für Kristallographie 195, 318, 1991; COD 8104474). The relaxed volume is 1.6% larger. In the measured cell, the relaxed fractional coordinates put every atom within 0.04 Å of its measured place."], "notes_on_the_results": {"notes": ["Relaxed KInS₂: space group C2/c, 32 atoms in the primitive cell, 28.34 Å³ per atom, 3.19 g/cm³", "Neighbours: K1 has 6 S at 3.19 to 3.32 Å [distorted KS₆ trigonal prism]. K2 has 6 S (1 at 3.21, 1 at 3.23 and 4 at 3.38 Å) [distorted KS₆ trigonal prism; 2 more S at 4.02 to 4.05 Å]. In1 and In2 have 4 S at 2.46 to 2.47 Å [InS₄ tetrahedron, angles 105 to 112°]. S1, S2 and S5 have 2 In at 2.47 Å (105° apart) and 4 K at 3.31 to 3.38 Å. S3 and S4 have 2 In at 2.46 to 2.47 Å (104 to 106° apart) and 2 K at 3.19 to 3.23 Å. The shortest In–In distance is 3.88 Å, K–In 3.88 Å and K–K 3.90 Å.", "Formation energy: −1.051 eV per atom, from bcc K (space group Im-3m), tetragonal In (space group I4/mmm) and orthorhombic S₈ (space group Fddd).", "Magnetism: no moments survive from a start with parallel spins.", "Band gap (MS2): 2.65 eV, direct, at Γ. The valence bands are as high at a point near k = (0.13, 0.13, −0.04), to within 0.01 eV. Here k is in the reciprocal axes of the conventional cell."]}, "run_times": {"this_calculation": ["The learned potential PET-MAD, first guess at the structure, which DFT may not use (32 atoms): 13 s on 4 vCPUs (AMD EPYC).", "VASP, MS2 single point, 2 runs (32 atoms): 6.6 min (9 k-points, spin-polarised, light settings) and 14 min (24 k-points) on 16 vCPUs (AMD EPYC).", "The learned potential PET-OMat, finite-difference Hessian to precondition DFT's relaxation (32 atoms): 12 s on 4 vCPUs (Intel Xeon).", "VASP, MS2 relaxation (32 atoms, 9 k-points, 3 steps): 13 min on 16 vCPUs (AMD EPYC).", "VASP, MS2 single point with band energies (32 atoms, 12 k-points, bands at 78 k-points): 60 min on 16 vCPUs (AMD EPYC).", "Together these used 25 vCPU-hours."]}}